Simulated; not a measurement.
{"formula": "Cs4Ge(P2Se6)2", "space_group": "Pca2_1", "property": "a calculation that gave no result", "of": "relaxed structure and ground state", "method": {"name": "r²SCAN", "program": "ABINIT 10.8.3", "in_general": "The crystal is relaxed with density functional theory in ABINIT, a plane-wave PAW code, using r²SCAN, a meta-GGA functional, with spin. DFT starts from a learned potential's guess (PET-MAD or PET-OMat) where that lies near the starting structure, and from the starting structure too where the guess goes far. A few collinear magnetic orders are tried wherever a moment survives, and the relaxation keeps the starting symmetry unless such an order lowers it. All this is at 0 K, for perfectly ordered crystals, without zero-point energy, spin–orbit coupling, a Hubbard U or long-range dispersion forces. ABINIT's PAW files are the JTH set, which was made with PBE."}, "notes": ["Its times may leave out other runs that it had begun."], "structure": {"relaxed_in": null, "starting_structure": "a measured one from the Crystallography Open Database", "before_relaxation": {"space_group": "Pca2_1", "cell": {"a": 14.327, "b": 7.62, "c": 24.63}, "sites": [["Cs", "4a", 0.0363, 0.2344, 0], ["Cs", "4a", 0.1244, 0.2697, 0.3919], ["Cs", "4a", 0.1746, 0.6824, 0.1248], ["Cs", "4a", 0.1786, 0.7171, 0.7658], ["Ge", "4a", 0.0769, 0.171, 0.6918], ["P", "4a", 0.0463, 0.7279, 0.3031], ["P", "4a", 0.0986, 0.227, 0.8364], ["P", "4a", 0.107, 0.3333, 0.557], ["P", "4a", 0.2048, 0.1121, 0.5775], ["Se", "4a", 0.016, 0.7567, 0.0166], ["Se", "4a", 0.0549, 0.942, 0.2383], ["Se", "4a", 0.0585, 0.4813, 0.2611], ["Se", "4a", 0.0685, 0.4373, 0.6419], ["Se", "4a", 0.1035, 0.9426, 0.6289], ["Se", "4a", 0.1048, 0.9812, 0.8769], ["Se", "4a", 0.1333, 0.4567, 0.8819], ["Se", "4a", 0.1405, 0.7816, 0.3674], ["Se", "4a", 0.1859, 0.1972, 0.1306], ["Se", "4a", 0.1874, 0.5293, 0.5173], ["Se", "4a", 0.1914, 0.2223, 0.7592], ["Se", "4a", 0.2369, 0.982, 0.5041]]}}, "notes_on_the_results": {"notes": ["The electrons did not reach self-consistency."]}, "run_times": {"this_calculation": ["The learned potential PET-MAD, first guess at the structure, which DFT may not use (84 atoms): 18 s on 4 vCPUs (Intel Xeon).", "ABINIT, r²SCAN single point (84 atoms, 4 k-points, spin-polarised, light settings): 86 min on 16 vCPUs (Intel Xeon).", "The learned potential PET-OMat, finite-difference Hessian to precondition DFT's relaxation (84 atoms): 22 s on 4 vCPUs (Intel Xeon).", "ABINIT, r²SCAN relaxation, with its SCF unconverged (84 atoms, 4 k-points): 2.7 h on 32 vCPUs (AMD EPYC).", "ABINIT, r²SCAN relaxation, with its SCF unconverged (84 atoms, 4 k-points): 4.7 h on 16 vCPUs (AMD EPYC).", "ABINIT, check of an input that wasn't run, unfinished: 1 s on 16 vCPUs (Intel Xeon).", "Together these used 186 vCPU-hours."]}}